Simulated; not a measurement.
{"formula": "Ge2P2S6", "space_group": "Pc", "property": "point defect", "of": {"defect": "Br on S's site", "site": ["S", "2a", 0.9667, 0.2328, 0.5529]}, "method": {"name": "HSE06 supercell at one k-point, with the atoms held where r²SCAN+rVV10 left them after a search in PBEsol, and corrected for its size", "program": "VASP 6.6.1, with our DFT code for the band gap and the permittivities, and pydefect 0.10.1 for the correction"}, "notes": ["Only the nearest neighbours are listed, so longer bonds may be left out.", "The remaining notes are on the crystal's structure and ground state.", "The gap in r²SCAN+rVV10 is typically 20 to 30% too narrow, by our tests."], "caution": "Some of these results are doubtful; see the notes after them.", "values": {"host_band_gap_eV": 2.89, "stable_charges": null, "transition_levels": [{"charges": "+1/-1", "above_valence_band_eV": null, "below_conduction_band_eV": null}]}, "structure": {"cell": {"a": 6.398, "b": 7.442, "c": 11.456, "beta": 123.29}, "sites": [["Ge", "2a", 0, 0.0947, 0], ["Ge", "2a", 0.4294, 0.3554, 0.4645], ["P", "2a", 0.8321, 0.1365, 0.2346], ["P", "2a", 0.8292, 0.3556, 0.3659], ["S", "2a", 0.0524, 0.4567, 0.8591], ["S", "2a", 0.2018, 0.0715, 0.3388], ["S", "2a", 0.4757, 0.4519, 0.276], ["S", "2a", 0.649, 0.0689, 0.7574], ["S", "2a", 0.6759, 0.2262, 0.0384], ["S", "2a", 0.9667, 0.2328, 0.5529]], "relaxed_in": "r²SCAN+rVV10", "starting_structure": "a guess, made by putting other elements into another crystal's structure, and relaxing or resizing it with learned potentials"}, "ground_state": {"method": "r²SCAN+rVV10", "program": "our DFT code", "energy_above_hull_meV_per_atom": 19, "magnetic_order": "none"}, "notes_on_the_results": {"notes": ["Charges from +1 to −1 were calculated, in a supercell of 60 atoms whose images lie 9.8 Å apart. There, at one mean-value k-point, away from Γ, VASP relaxed 13 defect structures with PBEsol, and then, with r²SCAN+rVV10, the best at each charge that the defect held. A relaxation stops, often at its first step in the second functional, once it is predicted to gain under 4 meV more in the first or 8 meV in the second, and that gain is counted. One that runs out of steps may have up to 50 meV left. The size correction (after Kumagai and Oba) uses a static permittivity of 9 to 21 by axis. Of three sites it is on the one that is lowest at a charge of +1, by 0.09 and 0.16 eV in PBEsol. Its other charges were started only there, and on another site its levels may differ. Of the six sites that S has, only three were calculated.", "VASP then ran HSE06 on two of the defect's structures and on the perfect cell, with the atoms held. Those are the states that were stable in r²SCAN or might become so, and the hybrid hasn't tested any other charge. The valence-band top is the perfect cell's highest level, moved by r²SCAN's step from its k-point to the true top, and the gap of 2.9 eV is HSE06's by our DFT code.", "As the Fermi level rises through the gap, the defect's charge seems to go from +1 to −1. (+1/−1) isn't settled: at a charge of 0, the search for a trapped hole found only one that has at most a quarter of its orbital on any one atom, and whose depth this method can't give. Such a carrier can still be a small polaron that one atom shares with its neighbours. By r²SCAN or r²SCAN+rVV10, with the self-interaction taken out, most that we examined had over two thirds of their orbital on seven atoms. Whatever that state's energy, the charges +1 and −1 cross 1.43 eV above the valence-band top and 1.46 eV below the conduction-band bottom, so the acceptor level is at least that deep. The charge of +1 may not be stable at all, since the state at a charge of 0 may lie lower.", "Counting from the valence-band top, the study from r²SCAN+rVV10's energies, in the same gap, has (+1/−1) unsettled at 1.37 eV.", "At a charge of +1, it has 1 P at 2.29 Å, where S had 1 P at 2.03 Å. At a charge of −1, it has 2 Ge at 2.49 to 3.01 Å, where S had 1 P at 2.03 Å and 2 Ge at 2.55 to 3.14 Å (of which 1 P is now 3.61 Å away), and one P atom has moved 1.5 Å away from the defect's site.", "HSE06 often makes so wide a gap too narrow, by a few tenths of an eV or, in the widest, by over 2 eV, so levels may lie further from one edge or both than is given, and one just inside the true gap may be missed."], "on_the_method": {"known_error": "Twenty donors' levels were 0.13 eV from measured ones on average, but the eight deeper than 0.1 eV were 0.3 off and the worst 1.2."}}, "run_times": {"this_property": ["Our DFT code, r²SCAN single point (20 atoms, 24 k-points): 17 s on 4 vCPUs (AMD EPYC).", "Our DFT code, r²SCAN single point (20 atoms, 90 k-points): 13 s on 16 vCPUs (AMD EPYC).", "Our DFT code, r²SCAN single point with band energies, 2 runs (20 atoms, 24 k-points): 14 s (bands at 33 k-points) and 28 s (bands at 75 k-points) on 16 vCPUs (AMD EPYC).", "Our DFT code, r²SCAN single point with band energies (20 atoms, 24 k-points, bands at 9 k-points): 22 s on 4 vCPUs (AMD EPYC).", "Our DFT code, HSE06 single point with band energies (20 atoms, 24 k-points, bands at 3 k-points): 5.4 min on 16 vCPUs (AMD EPYC).", "Our DFT code, r²SCAN single point with band energies (20 atoms, 54 k-points, bands at 4 k-points): 7 s on 16 vCPUs (AMD EPYC).", "Our DFT code, r²SCAN DFPT Γ-point phonons, permittivity and Born charges with their ground state (20 atoms, 36 k-points, further k-points of its own for the field's response): 91 s on 16 vCPUs (AMD EPYC).", "pydefect, finite-size charge corrections, 42 runs: 2 to 6 s each on 4 vCPUs, summing to 2.2 min.", "Its runs, timed or not, include those on the perfect crystal, and the semilocal search for the defect's structures."]}}